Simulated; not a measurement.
{"material": "amorphous Si₈₉La₆P₅ oxide", "family": "silicate glasses and oxynitrides", "design": {"base": "Si", "second": "La", "second_percent": 6, "third": "P", "third_percent": 5, "fourth": null, "fourth_percent": 0, "nitrogen": 0}, "nominal_atomic_percent": {"La": 2.0, "O": 66.61, "P": 1.67, "Si": 29.72}, "method": "One cell of this glass, which learned potentials quenched from the melt and DFT then relaxed. One cell's values scatter about the glass's. Springs kept the hot anions from pairing. So fast a quench leaves more disorder than a real glass has, and the composition may really crystallise or unmix. VASP then calculated the cells in r²SCAN+rVV10 at one k-point, without spin. A cell counts as relaxed if no force is over 0.15 eV/Å. A learned potential proposes how the ions follow a strain or a field, and directions in which it slides are pinned. That can leave one cell's modulus a fifth too high. The moduli are Voigt's averages, an upper bound. Neighbours are counted within 1.32 times the cation's usual distance to its three nearest anions, and their means are over the cations. The mean bond length averages each kind of bond's median. The formation energy is from the elements' crystals and molecules, whose runs had their own cutoff and k-meshes, with no correction. The electrons' responses are plain r²SCAN's. The spectrum is of independent electrons on a finer mesh, with the empty bands raised by HSE06's shift. Tauc's line is fitted where α is 30,000 to 200,000 per cm, and no gap is given where it ends well below the cells' lowest transitions. The index is at 633 nm, from ε∞ in a finite field, with that spectrum's dispersion.", "check_against_measurements": {"summary": "Against measurements on dense films and bulk glasses of oxides and oxynitrides, this method's mean error, and its root-mean-square error in a change, were: density 1% low and 5% (45 cases); Young's modulus 18% low and 21% (29 cases); index 1% high and 3% (34 cases); dielectric constant κ 3% low and 37% (76 cases); Tauc gap 13% low and 23% (31 cases, and 1 with no value). Over amorphous materials of all sorts, they were 1% high and 2% for 50 bond lengths, and 1% high and 13% for 53 coordination numbers. No formation energy or thermal conductivity was compared.", "properties": {"density": {"bar": "met", "least_change_taken_as_resolved": "12%"}, "Young's modulus": {"bar": "missed, with an error in a change of 21% (23% among films), against a bar of 11% and 64% for predicting no change", "least_change_taken_as_resolved": "26%"}, "refractive index": {"bar": "missed, with an error in a change of 4.1% among films, against a bar of 3.5% and 19% for predicting no change", "least_change_taken_as_resolved": "7%"}, "dielectric constant κ": {"bar": "missed, with an error in a change of 37% (45% among films), against a bar of 15% and 90% for predicting no change", "least_change_taken_as_resolved": "45%"}, "Tauc gap": {"bar": "missed, with an error in a change of 23%, against a bar of 9% and 39% for predicting no change", "least_change_taken_as_resolved": "26%"}, "mean bond length": {"bar": "missed, with an error in a change of 2.7% among films, against a bar of 2% and 22% for predicting no change", "least_change_taken_as_resolved": "4%"}, "mean coordination number": {"bar": "missed, with an error in a change of 13% (15% among films), against a bar of 10% and 69% for predicting no change", "least_change_taken_as_resolved": "17%"}}}, "atoms_in_the_cell": {"La": 3, "O": 67, "P": 1, "Si": 30}, "density_g_per_cm3": 2.767, "youngs_modulus_gpa": 58.874, "mean_coordination": 4.118, "mean_bond_length_angstrom": 1.719, "formation_energy_ev_per_atom": -3.016, "static_dielectric_constant": 5.25, "refractive_index": 1.545, "tauc_gap_ev": 6.689, "bulk_modulus_gpa": 38.306, "shear_modulus_gpa": 23.666, "electronic_dielectric_constant": 2.359, "hse06_gap_between_levels_at_gamma_ev": 5.863, "failures": [], "structure_from_the_learned_potential": {"cubic_cell_side_angstrom": 11.255, "positions_angstrom": {"La": [[3.508, 4.507, 9.754], [9.145, 7.482, 4.589], [5.798, 7.081, 6.26]], "O": [[7.519, 8.894, 5.84], [7.132, 0.2, 6.741], [1.628, 5.005, 3.244], [4.996, 8.842, 2.832], [6.345, 2.191, 8.188], [9.143, 3.597, 1.215], [9.091, 5.589, 10.675], [1.034, 9.069, 9.191], [2.043, 4.789, 8.233], [10.708, 8.921, 5.209], [6.078, 3.97, 4.176], [5.486, 9.04, 11.198], [10.692, 3.634, 10.245], [3.43, 4.082, 4.865], [11.064, 5.369, 1.06], [7.698, 7.726, 10.911], [2.634, 1.237, 5.586], [1.929, 9.551, 6.628], [3.354, 0.932, 0.819], [7.823, 5.535, 5.495], [3.669, 2.35, 9.857], [8.673, 10.665, 2.435], [4.176, 4.897, 2.507], [6.151, 11.007, 1.651], [8.643, 3.409, 8.596], [0.354, 0.26, 4.791], [1.611, 9.887, 0.306], [10.135, 1.628, 2.658], [0.485, 0.257, 9.664], [5.884, 6.875, 1.458], [2.483, 3.342, 1.3], [0.609, 7.853, 1.596], [5.247, 5.361, 7.939], [9.87, 7.803, 9.334], [6.515, 4.162, 9.895], [5.167, 1.636, 5.82], [4.062, 11.022, 4.042], [10.894, 10.8, 7.211], [6.819, 10.987, 4.219], [5.319, 0.343, 10.485], [1.176, 5.357, 5.784], [7.634, 6.406, 8.686], [7.584, 7.909, 3.124], [5.482, 6.663, 4.155], [7.739, 1.87, 10.508], [0.551, 6.975, 7.714], [2.386, 9.38, 2.815], [3.729, 8.652, 5.074], [9.174, 10.963, 5.269], [8.728, 3.747, 3.787], [5.466, 6.502, 10.225], [10.889, 2.092, 8.059], [1.886, 1.326, 2.971], [4.054, 8.227, 7.445], [11.216, 10.385, 2.209], [2.982, 10.978, 9.701], [0.952, 2.956, 4.786], [10.712, 4.665, 7.727], [2.358, 5.907, 0.847], [7.527, 2.801, 5.938], [4.28, 2.392, 2.973], [9.223, 0.32, 9.034], [7.55, 1.777, 2.53], [7.631, 10.502, 10.794], [4.251, 10.567, 6.6], [0.789, 6.784, 10.336], [9.788, 0.511, 0.355]], "P": [[3.353, 9.233, 6.553]], "Si": [[10.717, 0.526, 8.445], [8.644, 6.921, 9.893], [6.564, 1.708, 6.653], [1.811, 4.328, 4.725], [9.996, 4.496, 0.19], [10.253, 3.442, 8.663], [0.236, 7.702, 9.104], [4.575, 3.837, 3.701], [1.418, 1.412, 4.536], [7.264, 0.169, 2.735], [3.78, 9.478, 3.644], [8.607, 0.484, 10.503], [0.856, 5.419, 7.375], [10.012, 0.16, 1.928], [0.846, 6.552, 0.669], [1.537, 10.352, 10.017], [3.804, 0.889, 10.484], [4.058, 0.509, 5.497], [6.284, 5.588, 9.117], [7.304, 2.849, 9.301], [1.166, 9.406, 1.765], [7.546, 4.065, 4.9], [2.65, 4.807, 2.008], [6.125, 7.563, 0.042], [3.029, 1.941, 2.017], [6.12, 10.525, 0.108], [10.69, 10.467, 5.63], [7.661, 10.488, 5.546], [6.019, 7.555, 2.943], [8.896, 2.701, 2.561]]}}, "structure_relaxed_by_dft": {"cubic_cell_side_angstrom": 11.234, "positions_angstrom": {"La": [[3.49, 4.491, 9.722], [9.112, 7.435, 4.633], [5.742, 7.076, 6.274]], "O": [[7.477, 8.865, 5.849], [7.117, 0.184, 6.75], [1.633, 5.012, 3.218], [4.998, 8.821, 2.839], [6.333, 2.176, 8.197], [9.14, 3.591, 1.222], [9.094, 5.58, 10.66], [1.027, 9.067, 9.176], [2.024, 4.786, 8.198], [10.705, 8.893, 5.183], [6.071, 3.945, 4.185], [5.472, 9.023, 11.184], [10.676, 3.607, 10.211], [3.417, 4.064, 4.854], [11.093, 5.33, 1.032], [7.689, 7.713, 10.901], [2.617, 1.254, 5.569], [1.898, 9.55, 6.606], [3.357, 0.921, 0.805], [7.787, 5.516, 5.528], [3.671, 2.341, 9.824], [8.644, 10.653, 2.426], [4.188, 4.888, 2.503], [6.123, 10.996, 1.652], [8.618, 3.41, 8.583], [0.339, 0.264, 4.777], [1.604, 9.911, 0.306], [10.119, 1.622, 2.677], [0.498, 0.288, 9.627], [5.881, 6.849, 1.469], [2.495, 3.34, 1.28], [0.626, 7.838, 1.548], [5.245, 5.34, 7.925], [9.854, 7.796, 9.311], [6.499, 4.153, 9.902], [5.153, 1.631, 5.829], [4.048, 11.002, 4.043], [10.855, 10.772, 7.195], [6.79, 10.962, 4.224], [5.327, 0.341, 10.449], [1.168, 5.364, 5.752], [7.625, 6.388, 8.673], [7.58, 7.905, 3.126], [5.476, 6.643, 4.162], [7.732, 1.872, 10.519], [0.551, 6.986, 7.672], [2.385, 9.352, 2.802], [3.707, 8.636, 5.075], [9.149, 10.914, 5.251], [8.715, 3.75, 3.797], [5.455, 6.494, 10.207], [10.868, 2.104, 8.0], [1.879, 1.325, 2.954], [3.994, 8.217, 7.452], [11.191, 10.349, 2.222], [2.99, 10.951, 9.662], [0.928, 2.963, 4.758], [10.674, 4.684, 7.702], [2.392, 5.906, 0.823], [7.525, 2.775, 5.941], [4.281, 2.377, 2.962], [9.212, 0.347, 9.023], [7.533, 1.781, 2.542], [7.633, 10.48, 10.792], [4.216, 10.549, 6.599], [0.804, 6.754, 10.28], [9.796, 0.509, 0.362]], "P": [[3.317, 9.222, 6.545]], "Si": [[10.7, 0.543, 8.412], [8.634, 6.908, 9.879], [6.551, 1.695, 6.662], [1.801, 4.328, 4.699], [9.994, 4.474, 0.184], [10.229, 3.445, 8.627], [0.24, 7.697, 9.071], [4.574, 3.822, 3.695], [1.397, 1.419, 4.516], [7.236, 0.174, 2.74], [3.774, 9.457, 3.637], [8.606, 0.487, 10.499], [0.844, 5.426, 7.342], [9.997, 0.157, 1.94], [0.873, 6.53, 0.635], [1.537, 10.352, 9.99], [3.81, 0.881, 10.451], [4.037, 0.516, 5.496], [6.276, 5.571, 9.11], [7.292, 2.843, 9.306], [1.165, 9.39, 1.752], [7.533, 4.048, 4.914], [2.666, 4.805, 1.99], [6.116, 7.546, 0.054], [3.03, 1.932, 2.0], [6.114, 10.506, 0.11], [10.673, 10.435, 5.614], [7.636, 10.457, 5.545], [6.021, 7.533, 2.952], [8.885, 2.702, 2.57]]}}, "run_times": ["melt and quench on the learned potential PET-MAD-S 1.6 (with VASP's single points, to correct its pressure), 6 runs (99 to 102 atoms): 4,787 to 13,828 s each on 4 vCPUs (AMD EPYC, Intel Xeon).", "r²SCAN+rVV10 relaxation in VASP, 6 runs (99 to 102 atoms): 340 to 1,057 s each on 16 vCPUs (AMD EPYC, Intel Xeon).", "r²SCAN response to a field in VASP, 4 runs (101 to 102 atoms): 1,209 to 1,909 s each on 16 vCPUs (AMD EPYC, Intel Xeon).", "r²SCAN response to a field in VASP (again, by damped steps, as the Born charges had missed their sum rule), 2 runs (102 atoms): 1,024 to 2,123 s each on 16 vCPUs (AMD EPYC, Intel Xeon).", "r²SCAN+rVV10 force constants in VASP, 4 runs (101 to 102 atoms): 538 to 1,034 s each on 16 vCPUs (AMD EPYC, Intel Xeon).", "r²SCAN+rVV10 elastic constants in VASP, 6 runs (99 to 102 atoms): 1,061 to 2,544 s each on 16 vCPUs (AMD EPYC, Intel Xeon).", "HSE06 levels in VASP, 4 runs (101 to 102 atoms): 163 to 238 s each on 16 vCPUs (AMD EPYC, Intel Xeon).", "r²SCAN optical spectrum in VASP, 4 runs (101 to 102 atoms): 689 to 1,298 s each on 16 vCPUs (AMD EPYC)."]}